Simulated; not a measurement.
{"formula": "Ca2Sn3O8", "space_group": "P6_3mc", "property": "electric field gradients and quadrupole couplings", "method": {"name": "r²SCAN", "program": "dft", "known_error": "In our tests on 74 crystals, 83 quadrupole couplings of various elements lay typically 10% from the measured ones, and within 25% four times in five, though small ones can be far off."}, "notes": ["The gradients are for atoms at rest. Vzz is the tensor's principal value of largest size. A coupling is the size of eQVzz/h, for the isotope's tabulated quadrupole moment Q (Stone, IAEA, INDC(NDS)-0833, 2021). A site's number counts its element's sites in the structure's order.", "Spin–orbit coupling is left out, which can move the gradients at and beside Sn. In our tests it moved some heavy elements' by next to nothing, and Bi's in Bi₂Se₃ by over half.", "The remaining notes are on the crystal's structure and ground state.", "The gap in r²SCAN is typically 20 to 30% too narrow, by our tests."], "caution": "Some of these results are doubtful; see the notes after them.", "values": {"sites": {"Ca1": {"Vzz_1e21_V_per_m2": 1.77, "asymmetry": 0.0, "isotope": "43Ca", "quadrupole_coupling_size_MHz": 1.74, "highest_NQR_line_MHz": 0.373}, "Ca2": {"Vzz_1e21_V_per_m2": -2.8, "asymmetry": 0.0, "isotope": "43Ca", "quadrupole_coupling_size_MHz": 2.77, "highest_NQR_line_MHz": 0.593}, "Sn": {"Vzz_1e21_V_per_m2": 13.4, "asymmetry": 0.07}, "O1": {"Vzz_1e21_V_per_m2": -6.28, "asymmetry": 0.0, "Vzz_axis": "along c", "isotope": "17O", "quadrupole_coupling_size_MHz": 3.89, "highest_NQR_line_MHz": 1.17}, "O2": {"Vzz_1e21_V_per_m2": -4.7, "asymmetry": 0.0, "Vzz_axis": "along c (towards a neighbouring Ca)", "isotope": "17O", "quadrupole_coupling_size_MHz": 2.91, "highest_NQR_line_MHz": 0.874}, "O3": {"Vzz_1e21_V_per_m2": -8.07, "asymmetry": 0.98, "isotope": "17O", "quadrupole_coupling_size_MHz": 4.99, "highest_NQR_line_MHz": 1.32}, "O4": {"Vzz_1e21_V_per_m2": -7.62, "asymmetry": 0.72, "Vzz_axis": "at 85° to its shortest bond (to Sn)", "isotope": "17O", "quadrupole_coupling_size_MHz": 4.72, "highest_NQR_line_MHz": 1.31}}}, "structure": {"cell": {"a": 6.391, "c": 10.432}, "sites": [["Ca", "2b", "1/3", "2/3", 0], ["Ca", "2b", "1/3", "2/3", 0.3845], ["Sn", "6c", 0.1643, 0.8357, 0.6693], ["O", "2a", 0, 0, 0.065], ["O", "2b", "1/3", "2/3", 0.7772], ["O", "6c", 0.161, 0.839, 0.2626], ["O", "6c", 0.4765, 0.5235, 0.5597]], "relaxed_in": "r²SCAN", "starting_structure": "a calculated one from the Alexandria database"}, "ground_state": {"method": "r²SCAN", "program": "dft", "energy_above_hull_meV_per_atom": 81, "magnetic_order": "none"}, "notes_on_the_results": {"notes": ["By Löwdin's projections, O1's p orbital along the axis of Vzz holds 1.80 electrons, and the two across it 1.63 each on average; O3's p orbital along the axis of Vzz holds 1.83 electrons, and the two across it 1.62 each on average; O4's p orbital along the axis of Vzz holds 1.81 electrons, and the two across it 1.64 each on average. These counts move charge from anions to cations, so they compare only between sites with like neighbours, and to about 0.03 electron. In our tests such counts followed large changes of a gradient, but not always those of about 10%.", "Where the asymmetry is near 1, Vzz's sign and axis say little.", "The remaining notes are on the crystal's structure and ground state.", "Another structure of this formula, one from the Materials Project in space group C2/m, lies 65 meV per atom below the crystal."]}, "run_times": {"this_property": ["r²SCAN single point with electric field gradients (26 atoms, 144 k-points): 30 s on 4 vCPUs (AMD EPYC).", "r²SCAN single point (26 atoms, 144 k-points): 45 s on 4 vCPUs (AMD EPYC).", "Together these used 5.0 vCPU-minutes."]}}